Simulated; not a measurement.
{"formula": "Mg3Pd3In2", "space_group": "Immm", "property": "optical response and colour of a metal", "method": {"name": "r²SCAN", "program": "dft", "known_error": "In our tests on 21 metals, its reflectance near 633 nm missed the measured one by 4 percentage points in the median, but by 19 to 28 in copper, TiN and AuAl₂, and in an earlier test by 38 in VN."}, "notes": ["The spectrum is that of independent particles, without local fields or spin–orbit coupling. The free electrons' damping isn't calculated, but taken as 0.1 eV. The transitions between bands are smeared by 0.1 eV, and their lifetimes, which would smooth peaks and dips, are left out.", "A reflectance is a flat surface's at normal incidence, and the colour is that of its mirror reflection in daylight. They and ε are means over polarisations. The film is free-standing and has that mean ε, and the sunlight is AM1.5G. The sphere is far smaller than the wavelength, and a value for a range is a mean over photon energy.", "The lowest plasmon is taken as the first energy at which ε₁ rises through zero with an ε₂ under 2, or under 5 if that zero is sharp. The strongest peak of energy loss can lie far higher. Over 8 eV ε₁ often grazes zero, so the plasmon can be many eV wide, and another zero could have counted. Its energy hasn't been tested against measurement."], "values": {"unscreened_plasma_energy_of_free_electrons_eV": 5.61, "least_unscreened_plasma_energy_over_polarisations_eV": 4.69, "polarisation_of_plasmon_and_onset": "along a", "lowest_plasmon_eV": 8.99, "interband_onset_eV": null, "reflectance_percent": {"450 nm": 68, "550 nm": 72, "633 nm": 75, "650 nm": 75}, "permittivity_at_633_nm": {"ε1": -17, "ε2": 18}, "interband_ε2": {"0.5 eV": 85, "0.75 eV": 51, "1 eV": 41, "1.25 eV": 39, "1.5 eV": 26, "2 eV": 17, "3 eV": 6.8, "5 eV": 4.1}, "plasmonic_quality_−ε1/ε2_at_633_nm": 0.96, "colour_CIELAB": {"L*": 88, "a*": 0, "b*": 3, "C*": 3}, "sunlight_absorbed_by_an_opaque_piece_percent": 26, "daylight_through_a_10_nm_film_percent": 25, "width_of_hyperbolic_range_eV": 0.0, "absorption_of_a_small_sphere_in_water_um2_per_um3": {"400 to 700 nm": 19, "700 to 1350 nm": 3.1}, "mean_interband_ε2_from_800_to_2500_nm": 45}, "structure": {"cell": {"a": 3.051, "b": 4.531, "c": 21.526}, "sites": [["Mg", "2a", 0, 0, 0], ["Mg", "4j", 0.5, 0, 0.3943], ["Pd", "2c", 0.5, 0.5, 0], ["Pd", "4j", 0.5, 0, 0.104], ["In", "4i", 0, 0, 0.2131]], "relaxed_in": "r²SCAN", "starting_structure": "a calculated one from the Alexandria database"}, "ground_state": {"method": "r²SCAN", "program": "dft", "energy_above_hull_meV_per_atom": 42, "magnetic_order": "none"}, "notes_on_the_results": {"notes": ["The free electrons' plasma energy is 5.61 eV (6.5 along a, 5.5 along b and 4.7 along c). The plasmon is given for light polarised along a, where the crystal conducts best. With the transitions between bands, the lowest plasmon lies at 8.99 eV, where that polarisation's ε₁ rises through zero and ε₂, with the free electrons' part, is 1.5.", "For light polarised along a, the ε₂ of the transitions between bands is already over 1 at 0.3 eV, the lowest energy that is looked at, so no onset is given. A clear window, in which it stays under 1 just above the plasmon, is looked for only where the plasmon lies under 5 eV.", "At 633 nm, depending on the polarisation, it reflects 77% along a, 75% along b and 72% along c, a contrast of 4 points by the unrounded values.", "The absorption of a small sphere of it in water has no strong, clear peak between 0.5 and 5 eV, but rises to 130 μm² per μm³ by 5 eV. The sphere's plasmon needs ε₁ near −3.5 and a small ε₂."]}, "run_times": {"this_property": ["r²SCAN single point with independent-particle optics (8 atoms, 384 k-points, 192-point k-mesh for the optics, 115 bands, k·p interpolation between the k-points): 2.0 min on 4 vCPUs (AMD EPYC)."]}}